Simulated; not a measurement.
{"formula": "LaCu2PuO2Se2", "space_group": "P4mm", "property": "magnetic ground state among collinear orders", "method": {"name": "r²SCAN", "program": "dft", "known_error": "On compounds of Ce, Yb and the actinides in our tests, it told rightly whether a magnet has a net moment or is an antiferromagnet in 29 of 41, and gave moments to 30 of 43 that have no magnetic order."}, "notes": ["The moments are spins alone, and a site's is that within a sphere whose radius is about 0.4 of its atom's shortest bond.", "A partly filled 5f shell has several states in r²SCAN, and a calculation can end in one that is up to 0.1 eV per atom above the lowest, with another gap and another ranking of the magnetic orders.", "The moments on plutonium are the spins alone, without the orbital moment, which opposes the spin and is usually as large or larger. The real moments on plutonium, and their order, may be quite different, or they may vanish. With five 5f electrons plutonium's real moment is about 1 μB at most, and with six it is zero, so a larger spin here doesn't mean a larger real moment.", "r²SCAN puts the filled 5f levels of plutonium too high and the empty ones too low, so the real gap may be much wider than r²SCAN's."], "caution": "Some of these results are doubtful; see the notes after them.", "structure": {"cell": {"a": 4.004, "c": 8.806}, "sites": [["La", "1a", 0, 0, 0], ["Cu", "2c", 0.5, 0, 0.3639], ["Pu", "1b", 0.5, 0.5, 0.719], ["O", "2c", 0.5, 0, 0.8546], ["Se", "1a", 0, 0, 0.532], ["Se", "1b", 0.5, 0.5, 0.1911]], "relaxed_in": "r²SCAN", "starting_structure": "a calculated one from the Open Quantum Materials Database"}, "values": {"magnetic_order": "ferromagnetic", "kind_of_order_is_decided_in_this_method": false, "net_moment_μB_per_formula_unit": 5.0, "magnetisation_T": 0.41, "site_moments_μB": {"Pu": 4.3}, "list_of_orders": [{"order": "spins opposed in none of the Pu–Pu pairs at 4.00 Å and half at 8.81 Å", "energy_meV_per_magnetic_atom": -0.4}, {"order": "spins opposed in none of the Pu–Pu pairs at 4.00 Å and all at 8.81 Å", "energy_meV_per_magnetic_atom": -0.2}, {"order": "parallel spins", "energy_meV_per_magnetic_atom": 0}, {"order": "spins opposed in 1/4 of the Pu–Pu pairs at 4.00 Å and none at 8.81 Å", "energy_meV_per_magnetic_atom": 3.9}, {"order": "spins opposed in all of the Pu–Pu pairs at 4.00 Å and all at 8.81 Å", "energy_meV_per_magnetic_atom": 11.9}]}, "ground_state": {"method": "r²SCAN", "program": "dft", "energy_above_hull_meV_per_atom": null}, "notes_on_the_results": {"notes": ["By their coarse meshes of k-points, the list's energies can be several meV off.", "The magnetic order is undecided, since the lowest states are too close to rank with confidence. One of them has opposed spins and no net moment, and the values are for another.", "This is the lowest state found from ten collinear starts. The list's distances and energies, per Pu, are from rougher runs with fewer k-points, on the structure relaxed from parallel spins. With the full k-points, and relaxed only where that promised a gain, the best other state lies 0.2 meV per Pu higher. In the rougher runs, an opposed order at −0.4 meV per Pu has a gap in r²SCAN that is 0.05 eV wider than parallel spins'. The list leaves out further states, from +7.4 up.", "An order of the f orbitals strains the crystal by up to 0.4% and shifts atoms by up to 0.06 Å, which is averaged out in the structure that is given. Before that averaging, Pu has 4 O (1 at 2.28, 2 at 2.33 and 1 at 2.39 Å).", "The f electrons can settle in several states here, and a plain start needn't reach the lowest. So after a first relaxation and search of the magnetic orders, the DFT code searched for it, on coarse settings and with no symmetry imposed. The r²SCAN structure and order were then found again, starting from that search's orbitals, which may have less symmetry than the structure that is given. A lower state may still exist, as in a larger cell. The starts and orders that this record tells of are the second search's. Each search of the orbitals was also tried with a negligible U, of 10⁻⁶ eV, which can change where it ends. The crystal isn't compared with competing phases, since their orbitals weren't searched in that way. The ground state wasn't run with spin–orbit coupling, since such a run can't be started from chosen orbitals here."]}}